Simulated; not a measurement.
{"material": "β-Al₀.₅In₀.₂₅Ga₁.₂₅O₃/β-Al₀.₇₅Ga₁.₂₅O₃ on β-Ga₂O₃(010)", "family": "junctions of β-Ga₂O₃'s alloys", "design": {"substrate": "beta-Ga2O3", "face": "010", "first": "beta-Al0.5In0.25Ga1.25O3", "second": "beta-Al0.75Ga1.25O3"}, "junction": "β-Al₀.₅In₀.₂₅Ga₁.₂₅O₃/β-Al₀.₇₅Ga₁.₂₅O₃ on β-Ga₂O₃(010)", "structure": "β-gallia", "substrate": "β-Ga₂O₃", "face": "(010)", "method": {"program": "dft", "version": "0.2.0 for most permittivities and relaxations of superlattices", "settings": "PAW at 520 eV. Each layer is relaxed in r²SCAN as a strained bulk crystal. Its band edges are those of a dielectric-dependent hybrid, which is PBE0 with its share of exact exchange set once to the inverse of the layer's electronic permittivity in r²SCAN. r²SCAN adds the shifts from a finer k-mesh and from spin–orbit coupling. The potentials at the atoms of an r²SCAN superlattice line up the two layers, whose middles are held while the interfaces relax, and the barriers are the mean of its two interfaces'."}, "check_against_measurements": {"summary": "The barrier for electrons was compared with 10 measured junctions of β-(Al,Ga)₂O₃ on β-Ga₂O₃ (Bhuiyan et al., 2020, 2021 and 2023; Wakabayashi et al., 2018), each a valence offset from photoemission plus measured gaps, with up to 52% Al, which was rounded to eighths. Its mean error was 0.07 eV in a value and 0.12 eV in a change between two junctions, but nine of the ten come from one laboratory and are uncertain by 0.15 to 0.2 eV, and four are on (100), which isn't offered here since its calculated value depends by up to 0.2 eV on where the alloy's cell is cut. The barrier for holes, on which the type of alignment rests, failed its check, and the face's effect, alloys with In or more Al, other substrates and the gaps are unchecked.", "properties": {"barrier for electrons": {"bar": "met", "least_change_taken_as_resolved": "0.2 eV"}}, "failed": {"barrier for holes": "an error in a change of 0.133 eV, against a bar of 0.06 and 0.125 for predicting no change"}}, "warnings": "An alloy is one small ordered cell, the interfaces are undoped, and the atoms don't vibrate. Whether a layer could be grown, or would relax its strain, separate or take another structure, is untested.", "definitions": "The barrier for electrons is the second layer's conduction edge less the first's, and that for holes is the first's valence edge less the second's. Of the four methods, the last is the result, and the only one that the check against measurements speaks of. The substrate only sets the lattice in the plane. Strain is positive under tension, against a lattice that in an alloy is interpolated linearly between calculated ones.", "barriers_from_the_first_layer_into_the_second_eV": {"r²SCAN": {"electrons": 0.492, "holes": -0.039}, "HSE06": {"electrons": 0.501, "holes": -0.004}, "dielectric-dependent hybrid": {"electrons": 0.543, "holes": 0.068}, "that hybrid with spin–orbit coupling": {"electrons": 0.542, "holes": 0.067}}, "calculated_alignment": "between straddling and staggered, as one barrier is under 0.1 eV", "layers": [{"material": "β-Al₀.₅In₀.₂₅Ga₁.₂₅O₃", "is_an_ordered_model_of_an_alloy": true, "strains_along_the_cell_vectors_in_the_plane_percent": [-0.09, -0.57], "principal_strains_in_the_plane_percent": [-0.87, 0.04], "strain_along_the_growth_percent": 0.02, "mean_bonds_A": {"In–O": 2.13, "Ga–O": 1.994, "Al–O": 1.953, "Ga–O in tetrahedra": 1.843}, "electronic_permittivity_r2scan": 3.59, "share_of_exact_exchange": 0.279, "orbitals_of_the_edges_r2scan": {"valence": {"O 2p": 0.983, "Ga 3d": 0.01}, "conduction": {"O 2s": 0.295, "O 2p": 0.065, "In 5s": 0.134, "Ga 4s": 0.417, "Ga 4p": 0.007, "Al 3s": 0.076}}, "gap_eV": {"r²SCAN": 3.052, "HSE06": 4.154, "dielectric-dependent hybrid": 5.17, "that hybrid with spin–orbit coupling": 5.172}, "structure_before_relaxing_A": {"symbols": ["O", "O", "O", "O", "O", "O", "O", "O", "O", "O", "O", "O", "In", "Ga", "Al", "Al", "Ga", "Ga", "Ga", "Ga"], "cell": [[5.809, 0.0, 0.0], [-2.925066, 11.899769, 0.0], [0.0, 0.0, 3.061664]], "positions": [[0.156354, 1.963462, 0.0], [2.764431, 2.05866, 0.0], [0.04208, 5.902285, 0.0], [2.841854, 5.997484, 0.0], [0.119503, 9.841109, 0.0], [2.72758, 9.936307, 0.0], [4.304387, 0.047599, 1.530832], [1.582036, 3.891225, 1.530832], [4.190113, 3.986423, 1.530832], [-1.306179, 7.913346, 1.530832], [1.301898, 8.008545, 1.530832], [-1.420453, 11.85217, 1.530832], [2.990452, 4.045922, 0.0], [-0.106518, 7.853848, 0.0], [1.356015, 1.903963, 1.530832], [1.527919, 9.995806, 1.530832], [4.354899, 1.070979, 0.0], [-1.470965, 10.82879, 0.0], [-0.008432, 4.878905, 1.530832], [2.892366, 7.020864, 1.530832]]}, "structure_after_relaxing_A": {"symbols": ["O", "O", "O", "O", "O", "O", "O", "O", "O", "O", "O", "O", "In", "Ga", "Al", "Al", "Ga", "Ga", "Ga", "Ga"], "cell": [[5.809, 0.0, 0.0], [-2.925066, 11.899769, 0.0], [0.0, 0.0, 3.05456]], "positions": [[0.168385, 1.797324, 0.0], [2.676492, 1.885852, -0.0], [0.101921, 5.971237, 0.0], [2.877726, 6.171885, 0.0], [0.150433, 9.895926, 0.0], [2.669396, 9.965384, -0.0], [4.296772, -0.034279, 1.52728], [1.455451, 3.747541, 1.52728], [4.353559, 3.930125, 1.52728], [-1.253435, 7.993791, 1.52728], [1.32142, 8.135084, 1.52728], [-1.465268, 11.826203, 1.52728], [2.962208, 4.046652, -0.0], [-0.058073, 7.921743, 0.0], [1.294874, 1.770727, 1.52728], [1.508386, 10.041201, 1.52728], [4.322955, 0.992035, -0.0], [-1.496774, 10.805532, -0.0], [0.034747, 4.939457, 1.52728], [2.918167, 7.19427, 1.52728]]}}, {"material": "β-Al₀.₇₅Ga₁.₂₅O₃", "is_an_ordered_model_of_an_alloy": true, "strains_along_the_cell_vectors_in_the_plane_percent": [1.24, 1.39], "principal_strains_in_the_plane_percent": [1.22, 1.45], "strain_along_the_growth_percent": -1.25, "mean_bonds_A": {"Al–O": 1.943, "Ga–O": 1.996, "Ga–O in tetrahedra": 1.851}, "electronic_permittivity_r2scan": 3.47, "share_of_exact_exchange": 0.288, "orbitals_of_the_edges_r2scan": {"valence": {"O 2p": 0.985, "Ga 4p": 0.005}, "conduction": {"O 2s": 0.302, "O 2p": 0.054, "Al 3s": 0.13, "Ga 4s": 0.495, "Ga 4p": 0.018}}, "gap_eV": {"r²SCAN": 3.505, "HSE06": 4.651, "dielectric-dependent hybrid": 5.781, "that hybrid with spin–orbit coupling": 5.781}, "structure_before_relaxing_A": {"symbols": ["O", "O", "O", "O", "O", "O", "O", "O", "O", "O", "O", "O", "Al", "Al", "Al", "Ga", "Ga", "Ga", "Ga", "Ga"], "cell": [[5.809, 0.0, 0.0], [-2.925066, 11.899769, 0.0], [0.0, 0.0, 2.967325]], "positions": [[0.156354, 1.963462, 0.0], [2.764431, 2.05866, 0.0], [0.04208, 5.902285, 0.0], [2.841854, 5.997484, 0.0], [0.119503, 9.841109, 0.0], [2.72758, 9.936307, 0.0], [4.304387, 0.047599, 1.483662], [1.582036, 3.891225, 1.483662], [4.190113, 3.986423, 1.483662], [-1.306179, 7.913346, 1.483662], [1.301898, 8.008545, 1.483662], [-1.420453, 11.85217, 1.483662], [2.990452, 4.045922, 0.0], [-0.106518, 7.853848, 0.0], [1.356015, 1.903963, 1.483662], [1.527919, 9.995806, 1.483662], [4.354899, 1.070979, 0.0], [-1.470965, 10.82879, 0.0], [-0.008432, 4.878905, 1.483662], [2.892366, 7.020864, 1.483662]]}, "structure_after_relaxing_A": {"symbols": ["O", "O", "O", "O", "O", "O", "O", "O", "O", "O", "O", "O", "Al", "Al", "Al", "Ga", "Ga", "Ga", "Ga", "Ga"], "cell": [[5.809, 0.0, 0.0], [-2.925066, 11.899769, 0.0], [0.0, 0.0, 2.95376]], "positions": [[0.21836, 1.962715, 0.0], [2.754704, 2.111545, -0.0], [0.033759, 5.935364, -0.0], [2.833933, 5.91884, 0.0], [0.085036, 9.783703, 0.0], [2.744145, 9.946777, -0.0], [4.305986, 0.058262, 1.47688], [1.589529, 3.864084, 1.47688], [4.138182, 4.002829, 1.47688], [-1.268801, 7.844284, 1.47688], [1.271935, 7.977441, 1.47688], [-1.406892, 11.941722, 1.47688], [2.953981, 4.054633, -0.0], [-0.094406, 7.811038, 0.0], [1.396392, 1.922382, 1.47688], [1.501408, 10.006443, 1.47688], [4.375224, 1.144055, -0.0], [-1.46109, 10.853336, -0.0], [-0.026263, 4.848927, 1.47688], [2.89422, 7.009311, 1.47688]]}}], "superlattice": {"thicknesses_A": {"β-Al₀.₅In₀.₂₅Ga₁.₂₅O₃": 10.7, "β-Al₀.₇₅Ga₁.₂₅O₃": 10.3}, "atoms_held": [2, 5, 9, 12, 16, 19, 22, 25, 29, 32, 36, 39, 44, 47, 50, 53, 58, 61, 64, 67, 71, 74, 78, 81, 85, 88, 93, 96, 100, 103, 107, 110, 113, 116, 121, 124, 127, 130, 135, 138], "structure_before_relaxing_A": {"symbols": ["O", "O", "O", "O", "O", "O", "O", "O", "O", "O", "O", "O", "O", "O", "O", "O", "O", "O", "O", "O", "O", "O", "O", "O", "O", "O", "O", "O", "O", "O", "O", "O", "O", "O", "O", "O", "O", "O", "O", "O", "O", "O", "In", "In", "In", "In", "Ga", "Ga", "Ga", "Al", "Al", "Al", "Al", "Al", "Al", "Al", "Ga", "Ga", "Ga", "Ga", "Ga", "Ga", "Ga", "Ga", "Ga", "Ga", "Ga", "Ga", "Ga", "Ga", "O", "O", "O", "O", "O", "O", "O", "O", "O", "O", "O", "O", "O", "O", "O", "O", "O", "O", "O", "O", "O", "O", "O", "O", "O", "O", "O", "O", "O", "O", "O", "O", "O", "O", "O", "O", "O", "O", "O", "O", "O", "O", "Al", "Al", "Al", "Al", "Al", "Al", "Al", "Al", "Al", "Al", "Al", "Ga", "Ga", "Ga", "Ga", "Ga", "Ga", "Ga", "Ga", "Ga", "Ga", "Ga", "Ga", "Ga", "Ga", "Ga", "Ga", "Ga"], "cell": [[5.809, 0.0, 0.0], [-2.925066, 11.899769, 0.0], [0.0, 0.0, 21.02912]], "positions": [[0.168385, 1.797324, 0.0], [0.168385, 1.797324, 3.05456], [0.168385, 1.797324, 6.10912], [0.168385, 1.797324, 9.16368], [2.676492, 1.885852, 3.05456], [2.676492, 1.885852, 6.10912], [2.676492, 1.885852, 9.16368], [0.101921, 5.971237, 0.0], [0.101921, 5.971237, 3.05456], [0.101921, 5.971237, 6.10912], [0.101921, 5.971237, 9.16368], [2.877726, 6.171885, 3.05456], [2.877726, 6.171885, 6.10912], [2.877726, 6.171885, 9.16368], [0.150433, 9.895926, 0.0], [0.150433, 9.895926, 3.05456], [0.150433, 9.895926, 6.10912], [0.150433, 9.895926, 9.16368], [2.669396, 9.965384, 3.05456], [2.669396, 9.965384, 6.10912], [2.669396, 9.965384, 9.16368], [1.371706, 11.86549, 1.52728], [1.371706, 11.86549, 4.58184], [1.371706, 11.86549, 7.6364], [1.455451, 3.747541, 1.52728], [1.455451, 3.747541, 4.58184], [1.455451, 3.747541, 7.6364], [1.455451, 3.747541, 10.69096], [4.353559, 3.930125, 1.52728], [4.353559, 3.930125, 4.58184], [4.353559, 3.930125, 7.6364], [-1.253435, 7.993791, 1.52728], [-1.253435, 7.993791, 4.58184], [-1.253435, 7.993791, 7.6364], [-1.253435, 7.993791, 10.69096], [1.32142, 8.135084, 1.52728], [1.32142, 8.135084, 4.58184], [1.32142, 8.135084, 7.6364], [-1.465268, 11.826203, 1.52728], [-1.465268, 11.826203, 4.58184], [-1.465268, 11.826203, 7.6364], [-1.465268, 11.826203, 10.69096], [2.962208, 4.046652, 0.0], [2.962208, 4.046652, 3.05456], [2.962208, 4.046652, 6.10912], [2.962208, 4.046652, 9.16368], [-0.058073, 7.921743, 3.05456], [-0.058073, 7.921743, 6.10912], [-0.058073, 7.921743, 9.16368], [1.294874, 1.770727, 1.52728], [1.294874, 1.770727, 4.58184], [1.294874, 1.770727, 7.6364], [1.508386, 10.041201, 1.52728], [1.508386, 10.041201, 4.58184], [1.508386, 10.041201, 7.6364], [1.508386, 10.041201, 10.69096], [4.322955, 0.992035, 0.0], [4.322955, 0.992035, 3.05456], [4.322955, 0.992035, 6.10912], [4.322955, 0.992035, 9.16368], [-1.496774, 10.805532, 3.05456], [-1.496774, 10.805532, 6.10912], [-1.496774, 10.805532, 9.16368], [0.034747, 4.939457, 1.52728], [0.034747, 4.939457, 4.58184], [0.034747, 4.939457, 7.6364], [2.918167, 7.19427, 1.52728], [2.918167, 7.19427, 4.58184], [2.918167, 7.19427, 7.6364], [2.918167, 7.19427, 10.69096], [0.21836, 1.962715, 12.16784], [0.21836, 1.962715, 15.1216], [0.21836, 1.962715, 18.07536], [2.754704, 2.111545, 12.16784], [2.754704, 2.111545, 15.1216], [2.754704, 2.111545, 18.07536], [2.754704, 2.111545, 0.0], [0.033759, 5.935364, 12.16784], [0.033759, 5.935364, 15.1216], [0.033759, 5.935364, 18.07536], [2.833933, 5.91884, 12.16784], [2.833933, 5.91884, 15.1216], [2.833933, 5.91884, 18.07536], [2.833933, 5.91884, 0.0], [0.085036, 9.783703, 12.16784], [0.085036, 9.783703, 15.1216], [0.085036, 9.783703, 18.07536], [2.744145, 9.946777, 12.16784], [2.744145, 9.946777, 15.1216], [2.744145, 9.946777, 18.07536], [2.744145, 9.946777, 0.0], [4.305986, 0.058262, 10.69096], [4.305986, 0.058262, 13.64472], [4.305986, 0.058262, 16.59848], [4.305986, 0.058262, 19.55224], [1.589529, 3.864084, 13.64472], [1.589529, 3.864084, 16.59848], [1.589529, 3.864084, 19.55224], [4.138182, 4.002829, 10.69096], [4.138182, 4.002829, 13.64472], [4.138182, 4.002829, 16.59848], [4.138182, 4.002829, 19.55224], [-1.268801, 7.844284, 13.64472], [-1.268801, 7.844284, 16.59848], [-1.268801, 7.844284, 19.55224], [1.271935, 7.977441, 10.69096], [1.271935, 7.977441, 13.64472], [1.271935, 7.977441, 16.59848], [1.271935, 7.977441, 19.55224], [1.518174, 0.041953, 13.64472], [1.518174, 0.041953, 16.59848], [1.518174, 0.041953, 19.55224], [2.953981, 4.054633, 12.16784], [2.953981, 4.054633, 15.1216], [2.953981, 4.054633, 18.07536], [-0.094406, 7.811038, 12.16784], [-0.094406, 7.811038, 15.1216], [-0.094406, 7.811038, 18.07536], [-0.094406, 7.811038, 0.0], [1.396392, 1.922382, 10.69096], [1.396392, 1.922382, 13.64472], [1.396392, 1.922382, 16.59848], [1.396392, 1.922382, 19.55224], [1.501408, 10.006443, 13.64472], [1.501408, 10.006443, 16.59848], [1.501408, 10.006443, 19.55224], [4.375224, 1.144055, 12.16784], [4.375224, 1.144055, 15.1216], [4.375224, 1.144055, 18.07536], [-1.46109, 10.853336, 12.16784], [-1.46109, 10.853336, 15.1216], [-1.46109, 10.853336, 18.07536], [-1.46109, 10.853336, 0.0], [-0.026263, 4.848927, 10.69096], [-0.026263, 4.848927, 13.64472], [-0.026263, 4.848927, 16.59848], [-0.026263, 4.848927, 19.55224], [2.89422, 7.009311, 13.64472], [2.89422, 7.009311, 16.59848], [2.89422, 7.009311, 19.55224]]}, "structure_after_relaxing_A": {"symbols": ["O", "O", "O", "O", "O", "O", "O", "O", "O", "O", "O", "O", "O", "O", "O", "O", "O", "O", "O", "O", "O", "O", "O", "O", "O", "O", "O", "O", "O", "O", "O", "O", "O", "O", "O", "O", "O", "O", "O", "O", "O", "O", "In", "In", "In", "In", "Ga", "Ga", "Ga", "Al", "Al", "Al", "Al", "Al", "Al", "Al", "Ga", "Ga", "Ga", "Ga", "Ga", "Ga", "Ga", "Ga", "Ga", "Ga", "Ga", "Ga", "Ga", "Ga", "O", "O", "O", "O", "O", "O", "O", "O", "O", "O", "O", "O", "O", "O", "O", "O", "O", "O", "O", "O", "O", "O", "O", "O", "O", "O", "O", "O", "O", "O", "O", "O", "O", "O", "O", "O", "O", "O", "O", "O", "O", "O", "Al", "Al", "Al", "Al", "Al", "Al", "Al", "Al", "Al", "Al", "Al", "Ga", "Ga", "Ga", "Ga", "Ga", "Ga", "Ga", "Ga", "Ga", "Ga", "Ga", "Ga", "Ga", "Ga", "Ga", "Ga", "Ga"], "cell": [[5.809, 0.0, 0.0], [-2.925066, 11.899769, 0.0], [0.0, 0.0, 21.02912]], "positions": [[0.177515, 1.870443, 0.032913], [0.165158, 1.810522, 3.067415], [0.168385, 1.797324, 6.10912], [0.169594, 1.856654, 9.160246], [2.676498, 1.898431, 3.066992], [2.676492, 1.885852, 6.10912], [2.689175, 1.913794, 9.160503], [0.059912, 5.975229, 0.01023], [0.103718, 5.968262, 3.060991], [0.101921, 5.971237, 6.10912], [0.060461, 5.916109, 9.179354], [2.886542, 6.183031, 3.058817], [2.877726, 6.171885, 6.10912], [2.855306, 6.164466, 9.131343], [0.112101, 9.822596, 0.065898], [0.145156, 9.890455, 3.056407], [0.150433, 9.895926, 6.10912], [0.137971, 9.874007, 9.172841], [2.669994, 9.949833, 3.066833], [2.669396, 9.965384, 6.10912], [2.667352, 9.967053, 9.142511], [1.366725, 11.864884, 1.549349], [1.371706, 11.86549, 4.58184], [1.368944, 11.864051, 7.63598], [1.47249, 3.767094, 1.529501], [1.455451, 3.747541, 4.58184], [1.472756, 3.752528, 7.65057], [1.528952, 3.806633, 10.798559], [4.36855, 3.914597, 1.516305], [4.353559, 3.930125, 4.58184], [4.347335, 3.920197, 7.656751], [-1.22087, 7.954345, 1.484929], [-1.253435, 7.993791, 4.58184], [-1.252053, 7.988284, 7.64377], [-1.263644, 7.908733, 10.733848], [1.295435, 8.109631, 1.50327], [1.32142, 8.135084, 4.58184], [1.311237, 8.130131, 7.639312], [-1.461609, 11.855783, 1.554688], [-1.465268, 11.826203, 4.58184], [-1.466712, 11.8404, 7.632659], [-1.438245, 11.882809, 10.652446], [2.991827, 4.069047, -0.027986], [2.971192, 4.064222, 3.046402], [2.962208, 4.046652, 6.10912], [2.988448, 4.06671, 9.219557], [-0.065292, 7.907754, 3.043953], [-0.058073, 7.921743, 6.10912], [-0.081644, 7.875966, 9.189185], [1.308195, 1.806934, 1.556733], [1.294874, 1.770727, 4.58184], [1.304283, 1.793569, 7.628657], [1.484835, 10.024604, 1.566612], [1.508386, 10.041201, 4.58184], [1.50297, 10.031943, 7.628225], [1.489317, 10.01784, 10.639819], [4.343823, 1.035927, 0.059289], [4.321112, 1.005502, 3.068533], [4.322955, 0.992035, 6.10912], [4.337747, 1.006902, 9.147231], [-1.502702, 10.806564, 3.060959], [-1.496774, 10.805532, 6.10912], [-1.498402, 10.814861, 9.152618], [0.04282, 4.944687, 1.530282], [0.034747, 4.939457, 4.58184], [0.037957, 4.923896, 7.630936], [2.92287, 7.220558, 1.541222], [2.918167, 7.19427, 4.58184], [2.913399, 7.201252, 7.62743], [2.89858, 7.103352, 10.702357], [0.209838, 1.884811, 12.157904], [0.21836, 1.962715, 15.1216], [0.219406, 1.904261, 18.071129], [2.749621, 2.075089, 12.171544], [2.754704, 2.111545, 15.1216], [2.746573, 2.089182, 18.073272], [2.687118, 1.921182, 0.038318], [0.062049, 5.988914, 12.179125], [0.033759, 5.935364, 15.1216], [0.060566, 5.984991, 18.047611], [2.832386, 5.932793, 12.136065], [2.833933, 5.91884, 15.1216], [2.839814, 5.942538, 18.104832], [2.852033, 6.151182, 0.064744], [0.105075, 9.807701, 12.127686], [0.085036, 9.783703, 15.1216], [0.090337, 9.792411, 18.066521], [2.701095, 9.960169, 12.088674], [2.744145, 9.946777, 15.1216], [2.74192, 9.926312, 18.090355], [2.698377, 9.951732, 0.108916], [4.293922, -0.021297, 10.67092], [4.302167, 0.051139, 13.647757], [4.305986, 0.058262, 16.59848], [4.294687, 0.033628, 19.556282], [1.584275, 3.859509, 13.645976], [1.589529, 3.864084, 16.59848], [1.528927, 3.821894, 19.433756], [4.24169, 3.971189, 10.889065], [4.138355, 4.019194, 13.676139], [4.138182, 4.002829, 16.59848], [4.254839, 3.976889, 19.350386], [-1.271669, 7.860057, 13.647246], [-1.268801, 7.844284, 16.59848], [-1.235945, 7.902513, 19.553459], [1.301447, 8.076801, 10.714196], [1.279354, 7.990065, 13.645807], [1.271935, 7.977441, 16.59848], [1.274006, 8.021387, 19.559774], [1.510827, 0.012138, 13.628353], [1.518174, 0.041953, 16.59848], [1.484889, -0.02155, 19.575618], [2.948155, 4.031804, 12.228927], [2.953981, 4.054633, 15.1216], [2.94851, 4.0453, 18.022399], [-0.072964, 7.861853, 12.186569], [-0.094406, 7.811038, 15.1216], [-0.082187, 7.848848, 18.060181], [-0.058919, 7.880697, 0.004628], [1.344377, 1.840236, 10.659207], [1.387562, 1.889019, 13.630856], [1.396392, 1.922382, 16.59848], [1.349409, 1.847272, 19.565742], [1.510749, 10.017678, 13.624579], [1.501408, 10.006443, 16.59848], [1.510997, 10.021402, 19.589644], [4.356459, 1.094187, 12.137175], [4.375224, 1.144055, 15.1216], [4.362544, 1.132803, 18.084216], [-1.479123, 10.821684, 12.143381], [-1.46109, 10.853336, 15.1216], [-1.466079, 10.840577, 18.070283], [-1.481463, 10.814893, 0.048822], [0.005551, 4.888315, 10.719767], [-0.02621, 4.863414, 13.636382], [-0.026263, 4.848927, 16.59848], [0.009998, 4.912135, 19.51978], [2.897456, 7.006574, 13.636744], [2.89422, 7.009311, 16.59848], [2.916786, 7.10881, 19.538414]]}}, "run_times": ["r²SCAN relaxation of a strained layer in the DFT code, 2 runs (20 atoms): 41 to 96 s each on 16 vCPUs (AMD EPYC, Intel Xeon).", "r²SCAN bands and permittivity of a strained layer in the DFT code, 2 runs (20 atoms): 255 to 376 s each on 16 vCPUs (AMD EPYC).", "r²SCAN, HSE06, dielectric-dependent hybrid and spin–orbit levels of a strained layer in the DFT code, 2 runs (20 atoms): 109 to 111 s each on 16 vCPUs (AMD EPYC, Intel Xeon).", "r²SCAN relaxation of the superlattice (140 atoms): 300 s on 16 vCPUs (AMD EPYC)."]}